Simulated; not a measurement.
{"formula": "Sc2Cd2C", "space_group": "R-3m", "property": "relaxed structure and formation energy", "method": {"name": "r²SCAN", "program": "dft", "known_error": "On alloys and other crystals with few anions or none in our tests, it missed measured formation enthalpies by 0.05 eV per atom and volumes by 1.5% on average. Its competing phases and elements may have used any of our builds. Put on one zero, their energies agreed within 0.13 meV per atom in nine of ten, but about one magnetic run in fifty ended in another state."}, "notes": ["A learned potential took the relaxation's first steps, and DFT finished it. No distortion of lower symmetry was looked for, except any that an order of spins or orbitals brings, so the crystal may be unstable against one.", "The hull is built from a list of measured and predicted phases of these elements, in the same method. Most of those were relaxed by a learned potential and then loosely by DFT, which in a few left the potential's cell as it was.", "In our tests the cohesive energies of 22 transition metals missed by 0.4 eV per atom on average, and a compound carries its elements' errors in proportion.", "The states at the Fermi level are averaged over about 0.1 eV.", "The formation energy is relative to hcp Sc (ferromagnetic in r²SCAN, unlike the real metal; the moments lower that metal by about 40 meV per Sc atom), hcp Cd and graphite.", "Our list of phases has no other structure of this formula, so none was compared."], "structure": {"cell": {"a": 3.301, "c": 30.186}, "sites": [["Sc", "6c", 0, 0, 0.374], ["Cd", "6c", 0, 0, 0.1262], ["C", "3a", 0, 0, 0]], "relaxed_in": "r²SCAN", "before_relaxation": {"source": "a calculated one from the Alexandria database", "space_group": "R-3m", "cell": {"a": 3.324, "c": 30.505}, "sites": [["Sc", "6c", 0, 0, 0.3734], ["Cd", "6c", 0, 0, 0.1254], ["C", "3a", 0, 0, 0]]}}, "values": {"formation_energy_eV_per_atom": -0.425, "energy_above_hull_meV_per_atom": 5, "cohesive_energy_eV_per_atom": 3.99, "band_gap_eV": 0.0, "states_at_fermi_level_per_eV_per_atom": 0.53, "unenhanced_sommerfeld_coefficient_mJ_per_K2_per_mol_of_atoms": 1.24, "density_g_per_cm3": 5.72, "volume_Å3_per_atom": 18.99, "magnetic_order": "none", "dimensions_of_bonding": 3, "is_polar": false, "nearest_neighbours_Å": {"Sc–C": 2.27, "Cd–Cd": 3.1}, "neighbours": {"Sc": "3 C at 2.27 Å, 9 Sc (3 at 3.11 and 6 at 3.30 Å) and 3 Cd at 3.21 Å", "Cd": "9 Cd (3 at 3.10 and 6 at 3.30 Å) and 3 Sc at 3.21 Å [cuboctahedron]", "C": "6 Sc at 2.27 Å [CSc₆ octahedron, angles 87 to 93°]"}, "lowest_mixture_of_other_formulas": [{"formula": "Sc2CdC", "space_group": "R-3m", "share_of_atoms": 0.496, "formation_energy_eV_per_atom": -0.53, "structure_is_from": "Alexandria"}, {"formula": "ScCd3", "space_group": "P6_3/mmc", "share_of_atoms": 0.368, "formation_energy_eV_per_atom": -0.244, "structure_is_from": "the Materials Project"}, {"formula": "Sc15C19", "space_group": "P4/mnc", "share_of_atoms": 0.136, "formation_energy_eV_per_atom": -0.563, "structure_is_from": "the Materials Project"}], "energy_above_that_mixture_meV_per_atom": 5}, "notes_on_the_results": {"notes": ["Through its 3 C, Sc shares edges with 3 Sc, and corners with 9 Sc (Sc–C–Sc 93 to 180°). That count leaves out Cd.", "The relaxed crystal is itself among the listed phases, one from Alexandria.", "No lower state came from starting with parallel or opposed spins."]}, "run_times": {"relaxation_and_ground_state": ["The learned potential PET-MAD, first guess at the structure, which DFT may not use (5 atoms): 12 s on 4 vCPUs (AMD EPYC).", "r²SCAN single point, 9 runs: from 3 s (5 atoms, 432 k-points, light settings) to 8 s (10 atoms, 256 k-points, spin-polarised, light settings) on 4 vCPUs (AMD EPYC), summing to 48 s.", "r²SCAN single point, 2 runs (10 atoms, spin-polarised, light settings): 5 s (216 k-points) and 9 s (256 k-points) on 16 vCPUs.", "r²SCAN relaxation (5 atoms, 432 k-points, 5 steps): 7 s on 4 vCPUs (AMD EPYC).", "r²SCAN relaxation (5 atoms, 1,024 k-points, 4 steps): 12 s on 16 vCPUs (Intel Xeon).", "r²SCAN single point with band energies (5 atoms, 578 k-points, bands at 267 k-points): 9 s on 4 vCPUs (AMD EPYC).", "Together these used 12 vCPU-minutes."]}}